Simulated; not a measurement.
{"formula": "BaSnS2", "space_group": "P2_1/c", "property": "the band gap as a Kohn–Sham gap plus an explicit derivative discontinuity", "method": {"name": "the GLLB-SC potential, starting from the crystal as relaxed in r²SCAN+rVV10", "program": "GPAW 26.7.0", "run_in": "GLLB-SC", "in_general": "Kuisma and colleagues' potential (2010) models exact exchange, and jumps when an electron is added. It runs self-consistently on the ground state's structure, in any antiferromagnetic order, without spin–orbit coupling. Against measured gaps (Tran and Blaha's list, 2017), at measured cells, ours err by 0.35 eV without bias for 29 common s–p semiconductors. They average 0.8 eV too high for 19 wide-gap insulators, and 0.9 too low for four copper(I) compounds. GPAW gives the levels and the discontinuity, and our own scripts find the band edges. Any check in JDFTx uses pseudopotentials from an atomic solver of our own, since it can't read GPAW's files."}, "values": {"band_gap_in_GLLB-SC_in_eV": 3.02, "excess_of_the_least_direct_gap_over_the_band_gap_in_GLLB-SC_in_eV": 0.1}, "structure": {"cell": {"a": 6.102, "b": 12.155, "c": 6.262, "beta": 97.26}, "sites": [["Ba", "4e", 0.063, 0.1188, 0.2594], ["Sn", "4e", 0.4527, 0.6317, 0.6979], ["S", "4e", 0.1311, 0.125, 0.7669], ["S", "4e", 0.4221, 0.6605, 0.1061]], "relaxed_in": "r²SCAN+rVV10", "starting_structure": "a measured one from the Crystallography Open Database"}, "notes_on_the_results": {"notes": ["Band gap in GLLB-SC, by GPAW, on the structure that r²SCAN+rVV10 gave: 3.02 eV, indirect, from a point near k = (0.47, 0, −0.36) to the zone-boundary point k = (0.5, 0, 0). The least direct gap is 3.12 eV, at a point near k = (0.54, 0, −0.37). Here k is in the reciprocal axes of the conventional cell.", "The Kohn–Sham levels lie 2.08 eV apart, and the derivative discontinuity raises the empty ones by 0.94 eV.", "Band gap in r²SCAN+rVV10 itself, by our DFT code in the ground state: 2.02 eV, indirect, from a point near k = (0.46, 0, −0.36) to the zone-boundary point k = (0.5, 0, 0)."]}, "run_times": {"this_calculation": ["GPAW, GLLB-SC ground state and band-edge search (16 atoms, 20 k-points): 23 min on 16 vCPUs (AMD EPYC)."]}}